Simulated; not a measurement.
{"formula": "Co2NbGa", "space_group": "Fm-3m", "property": "optical response and colour of a metal", "method": {"name": "r²SCAN", "program": "dft", "known_error": "In our tests on 21 metals, its reflectance near 633 nm missed the measured one by 4 percentage points in the median, but by 19 to 28 in copper, TiN and AuAl₂, and in an earlier test by 38 in VN."}, "notes": ["The spectrum is that of independent particles, without local fields or spin–orbit coupling. The free electrons' damping isn't calculated, but taken as 0.1 eV. The transitions between bands are smeared by 0.1 eV, and their lifetimes, which would smooth peaks and dips, are left out.", "A reflectance is a flat surface's at normal incidence, and the colour is that of its mirror reflection in daylight. They and ε are means over polarisations. The film is free-standing and has that mean ε, and the sunlight is AM1.5G. The sphere is far smaller than the wavelength, and a value for a range is a mean over photon energy.", "These are the figures of the magnetic order that is given, and can change much with that order. The plasma energy and colour can be far off if the moments are false.", "The lowest plasmon is taken as the first energy at which ε₁ rises through zero with an ε₂ under 2, or under 5 if that zero is sharp. The strongest peak of energy loss can lie far higher. Over 8 eV ε₁ often grazes zero, so the plasmon can be many eV wide, and another zero could have counted. Its energy hasn't been tested against measurement.", "The remaining notes are on the crystal's structure and ground state.", "r²SCAN can give a metal moments that are too large, or that the real one lacks, and can choose the wrong order."], "values": {"unscreened_plasma_energy_of_free_electrons_eV": 3.1, "lowest_plasmon_eV": 17.21, "interband_onset_eV": null, "reflectance_percent": {"450 nm": 61, "550 nm": 59, "633 nm": 53, "650 nm": 52}, "permittivity_at_633_nm": {"ε1": 36, "ε2": 15}, "interband_ε2": {"0.5 eV": 12, "0.75 eV": 13, "1 eV": 12, "1.25 eV": 12, "1.5 eV": 9.9, "2 eV": 18, "3 eV": 34, "5 eV": 10}, "colour_CIELAB": {"L*": 81, "a*": -1, "b*": -3, "C*": 3}, "sunlight_absorbed_by_an_opaque_piece_percent": 49, "daylight_through_a_10_nm_film_percent": 11, "absorption_of_a_small_sphere_in_water_um2_per_um3": {"400 to 700 nm": 5.2, "700 to 1350 nm": 2.4}, "mean_interband_ε2_from_800_to_2500_nm": 12}, "structure": {"cell": {"a": 5.924}, "sites": [["Co", "8c", 0.25, 0.25, 0.25], ["Nb", "4a", 0, 0, 0], ["Ga", "4b", 0.5, 0.5, 0.5]], "relaxed_in": "r²SCAN", "starting_structure": "a measured one from the Crystallography Open Database"}, "ground_state": {"method": "r²SCAN", "program": "dft", "energy_above_hull_meV_per_atom": 0, "magnetic_order": "ferromagnetic"}, "notes_on_the_results": {"notes": ["The mean ε₁ first rises through zero at 0.54 eV, but with an ε₂ of 18 that is too damped to count as a plasmon. The lowest zero that is sharp, or has little loss, is the plasmon at 17.21 eV.", "Up to 8 eV, the mean ε₂ of the transitions between bands has local peaks of 13 at 0.8 eV and 42 at 2.6 eV. It is already over 1 at 0.3 eV, the lowest energy that is looked at, so no onset is given. A clear window, in which it stays under 1 just above the plasmon, is looked for only where the plasmon lies under 5 eV.", "Between 0.5 and 5 eV, a small sphere of it in water absorbs with its most prominent peak at 0.56 eV, where its cross-section for each volume is 3.1 μm² per μm³ and ε is 1.7 + 18i. By 5 eV that cross-section has risen further, to 51. The sphere's plasmon needs ε₁ near −3.5 and a small ε₂."]}, "run_times": {"this_property": ["r²SCAN single point with independent-particle optics (4 atoms, 16×16×16 k-mesh, 33 empty bands, spin-polarised): 2.1 min on 4 vCPUs (AMD EPYC)."]}}